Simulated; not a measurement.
{"property": "core-level binding energies and their shifts (XPS)", "surface": "W(110), with half a layer of O in threefold hollows (2×1)", "species": "MoF6 (molybdenum hexafluoride), after a reaction on the surface. It is split into F5Mo (bonded to the surface's O and W) and F (bonded to the surface's W). Within the adsorbate 1 Mo–F bond opened. Within the slab 1 W–O bond opened.", "structure_from": "r²SCAN+rVV10 in our DFT code relaxed it, after a search with a learned potential. That search was for the whole adsorbate and met this product on the way, so other products may lie lower, and the barrier to it wasn't calculated. In that functional it lies at -2.01 eV from the clean slab and the free adsorbate.", "series": ["Core levels of the products of the adsorption of compounds of Mo on W(110), with half a layer of O in threefold hollows (2×1), changing the ligands", "Core levels of the products of the adsorption of the compounds MF6 on W(110), with half a layer of O in threefold hollows (2×1), changing the central atom M", "Core levels of the products of the adsorption of MoF6 on metals with adsorbed O, changing the metal, with its usual cover of O"], "slab": "The slab was cut from the bulk crystal, with 4 atomic layers. The lowest 2 are held at the bulk's places. Here its cell has 64 W, 8 O, Mo and 6 F in all, on 1.13 nm², which makes 0.88 of the added species per nm².", "definition": "A binding energy is the energy that takes one electron out of that atom's core shell, with the other electrons relaxed and the nuclei held, as in the main line of an X-ray photoelectron spectrum (XPS). It counts from the Fermi level. For a shift from a gas, the clean face's work function is added. A shift is this line less the other, so that a positive one is a higher binding energy. Its initial-state part is the change in the depth of the shell's Kohn–Sham level without a hole, and its final-state part is the rest, which is negative where the hole is better screened. Satellites, multiplets and vibrations are left out.", "method": "Plane-wave PAW DFT in VASP 6.6.1, in r²SCAN, RPBE and PBEsol, all on that one structure, with a cutoff of 450 eV, real-space projectors, Gaussian smearing of 0.15 eV, a Γ-centred 3×3 mesh, and the Coulomb kernel cut off across the vacuum. The PAW files are W_sv_GW, O, Mo_sv and F. Each energy is the difference of two self-consistent total energies, with and without the hole (ΔSCF). The hole is spherical and has no spin, and the rest of the core is frozen. The runs have no spin. The electron goes to the Fermi level. Our own classical correction, for a charge and its mirror image with the calculated dipole, takes out the repulsion of the hole's periodic images. Charges are Bader's, from critic2, and count the hole's own. They're only a rough guide to a shift, since a hole makes its atom's basin swell, and the border between two atoms of one element moves easily. So a species' gain of Bader electrons overstates what the hole draws from the slab, most of all where its atom is bonded to the surface. A bond here is a distance within about 0.4 Å of the sum of two covalent radii.", "scale": "The calculation gives only differences, so each functional is made to match one measured line of each element, which no shift depends on: Mo 3d5/2 at 227.9 eV from the Fermi level in molybdenum (as given by the X-Ray Data Booklet); F 1s at 694.31 eV in HF gas (as given by Beach, 1985); W 4f7/2 at 31.4 eV from the Fermi level in tungsten (as given by the X-Ray Data Booklet); O 1s at 539.9 eV in H2O gas (as given by Ozaki et al., 2016).", "known_errors": "Our lab check was on faces of metals, clean and with atoms or small molecules. r²SCAN missed 19 measured shifts of the substrate's own top atoms by 0.07 eV on average, or 20% of their mean size (RPBE by 0.06 eV and PBEsol by 0.06 eV), and by 0.1 at most, and had the right sign in 15 of the 15 of 0.2 eV or more. It missed 34 binding energies by 0.20 eV on average, or 0.05% (RPBE by 0.26 eV and PBEsol by 0.27 eV), and by 0.7 at most. In a change of those from one species or surface to another it missed by 0.29 eV, or 23% of the changes' mean size. That met our own marks. It had no case like this one, with such a species on this sort of substrate, so these values' errors may be larger. A transition metal's own line in a compound is less sure: r²SCAN missed 6 measured shifts of Ti, Cr, Fe and Co between gases by 0.45 eV on average, or 18% (HSE06 by 0.30 eV). The scale of Mo is set in a metallic crystal, and carries over to other materials less well. On such scales r²SCAN's binding energies of gases were off from measurements by -0.1 to +0.1 eV for Sn, -1.2 to -0.3 eV for Ti, -1.1 to -0.3 eV for Cr, +0.3 to +0.4 eV for Fe and +0.2 to +0.9 eV for Co (at most 0.3%), and no other element was tested. A distance between such a line and another element's has that error too, and shifts between like compounds should be surer. On the molecules by which we chose the PAW files, r²SCAN's shifts differed on average from those of all-electron PySCF, whose whole core relaxes, by 0.17 eV for Mo (3%; 4 molecules; 0.04 eV in the final-state part alone), 0.03 eV for F (3%; 8 molecules; 0.01 eV in the final-state part alone), 0.07 eV for W (1%; 4 molecules; 0.03 eV in the final-state part alone) and 0.03 eV for O (2%; 8 molecules; 0.05 eV in the final-state part alone). In tests on Al, Cu or Ru, a line moved by 0.02 eV on average and 0.07 at most with the holes twice as far apart, at the same coverage (6 holes, in PBEsol); by 0.01 eV on average and 0.02 at most with a finer k-mesh (6 holes, in PBEsol); by 0.04 eV on average and 0.14 at most with a cutoff of 600 eV and exact projectors (6 holes, in r²SCAN). At the top of a tall species the holes' distance moved one by 0.11 eV. No thicker slab of a metal was tested. No shift of a surface species from a free molecule was checked against measurements, and such a one also has the error of the face's vacuum level. The lines are for this coverage, and include the field of the species in the other cells. In three PBEsol tests outside metals, a quarter of the coverage moved a line by 0.14 to 0.37 eV, or 14 to 27% of the species' change to the vacuum level. A line also depends on its structure: bonds 0.02 Å shorter moved one molecule's Hf 4f by 0.22 eV.", "substrate": {"about": "Its own lines are of a hole in a supercell of 64 atoms of the bulk crystal, at the slab's calculated lattice. The scales' crystals have lattices of their own, so even a pure metal's line can differ a little from the one that sets its scale.", "binding_energy_eV": {"W 4f7/2": {"r²SCAN": 31.39, "RPBE": 31.39, "PBEsol": 31.39}}, "clean_face's_work_function_eV": {"r²SCAN": 5.08, "RPBE": 4.87, "PBEsol": 5.15}, "work_function_with_the_species_in_r²SCAN_eV": 5.72}, "lines": [{"line": "Mo 3d5/2", "atom": "Mo1", "which_is": "Mo in F5Mo, bonded to 5 F, and to O of the surface", "atoms_like_it_with_itself": 1, "bond_lengths_ang": {"F": [1.82, 1.84, 1.85, 2.03, 2.04], "surface O": [1.92]}, "height_over_the_clean_face's_outermost_heavy_atom_ang": 2.0, "binding_energy_eV": {"r²SCAN": 230.49, "RPBE": 230.31, "PBEsol": 230.32}, "shifts": [{"from": "free MoF6's Mo bonded to 6 F", "eV": {"r²SCAN": -8.1, "RPBE": -7.74, "PBEsol": -7.45}, "initial-state_part_in_r²SCAN_eV": -3.18, "final-state_part_in_r²SCAN_eV": -4.92}], "in_r²SCAN": {"bader_charge_without_and_with_the_hole_e": [2.74, 2.32], "species'_gain_of_bader_electrons_with_the_hole": 1.26, "correction_for_the_hole's_images_already_included_eV": -0.01}}, {"line": "F 1s", "atom": "F2", "which_is": "F, bonded to 3 W of the surface", "atoms_like_it_with_itself": 1, "bond_lengths_ang": {"surface W": [2.11, 2.26, 2.36]}, "height_over_the_clean_face's_outermost_heavy_atom_ang": 0.3, "binding_energy_eV": {"r²SCAN": 684.75, "RPBE": 684.72, "PBEsol": 684.83}, "shifts": [{"from": "free MoF6's F bonded to Mo", "eV": {"r²SCAN": -3.3, "RPBE": -3.29, "PBEsol": -3.12}, "initial-state_part_in_r²SCAN_eV": -0.4, "final-state_part_in_r²SCAN_eV": -2.9}], "in_r²SCAN": {"bader_charge_without_and_with_the_hole_e": [-0.71, -0.06], "species'_gain_of_bader_electrons_with_the_hole": 0.41, "correction_for_the_hole's_images_already_included_eV": 0.0}}, {"line": "F 1s", "atom": "F3", "which_is": "F in F5Mo, bonded to Mo, and to W of the surface", "atoms_like_it_with_itself": 2, "bond_lengths_ang": {"Mo": [2.04], "surface W": [2.16]}, "height_over_the_clean_face's_outermost_heavy_atom_ang": 1.0, "binding_energy_eV": {"r²SCAN": 684.51, "RPBE": 684.48, "PBEsol": 684.63}, "shifts": [{"from": "free MoF6's F bonded to Mo", "eV": {"r²SCAN": -3.55, "RPBE": -3.53, "PBEsol": -3.32}, "initial-state_part_in_r²SCAN_eV": -0.96, "final-state_part_in_r²SCAN_eV": -2.59}], "in_r²SCAN": {"bader_charge_without_and_with_the_hole_e": [-0.71, -0.04], "species'_gain_of_bader_electrons_with_the_hole": 0.59, "range_of_the_like_atoms'_initial-state_shifts_from_this_one_eV": [0.0, 0.2], "correction_for_the_hole's_images_already_included_eV": 0.0}}, {"line": "F 1s", "atom": "F4", "which_is": "F in F5Mo, bonded to Mo", "atoms_like_it_with_itself": 2, "bond_lengths_ang": {"Mo": [1.85]}, "height_over_the_clean_face's_outermost_heavy_atom_ang": 2.8, "binding_energy_eV": {"r²SCAN": 683.68, "RPBE": 683.76, "PBEsol": 683.84}, "shifts": [{"from": "free MoF6's F bonded to Mo", "eV": {"r²SCAN": -4.38, "RPBE": -4.25, "PBEsol": -4.1}, "initial-state_part_in_r²SCAN_eV": -1.45, "final-state_part_in_r²SCAN_eV": -2.93}], "in_r²SCAN": {"bader_charge_without_and_with_the_hole_e": [-0.57, 0.03], "species'_gain_of_bader_electrons_with_the_hole": 0.83, "correction_for_the_hole's_images_already_included_eV": -0.03}}, {"line": "F 1s", "atom": "F5", "which_is": "F in F5Mo, bonded to Mo", "atoms_like_it_with_itself": 1, "bond_lengths_ang": {"Mo": [1.82]}, "height_over_the_clean_face's_outermost_heavy_atom_ang": 2.6, "binding_energy_eV": {"r²SCAN": 684.38, "RPBE": 684.43, "PBEsol": 684.5}, "shifts": [{"from": "free MoF6's F bonded to Mo", "eV": {"r²SCAN": -3.68, "RPBE": -3.58, "PBEsol": -3.45}, "initial-state_part_in_r²SCAN_eV": -0.64, "final-state_part_in_r²SCAN_eV": -3.04}], "in_r²SCAN": {"bader_charge_without_and_with_the_hole_e": [-0.55, 0.03], "species'_gain_of_bader_electrons_with_the_hole": 0.82, "correction_for_the_hole's_images_already_included_eV": -0.03}}, {"line": "W 4f7/2", "atom": "W6", "which_is": "surface W bonded to 10 W, and to F of the species", "atoms_like_it_with_itself": 1, "bond_lengths_ang": {"W": "2.58 to 3.29", "species F": [2.12]}, "height_over_the_clean_face's_outermost_heavy_atom_ang": -1.2, "binding_energy_eV": {"r²SCAN": 31.3, "RPBE": 31.31, "PBEsol": 31.32}, "shifts": [{"from": "the substrate's own line", "eV": {"r²SCAN": -0.09, "RPBE": -0.08, "PBEsol": -0.08}, "initial-state_part_in_r²SCAN_eV": 0.11, "final-state_part_in_r²SCAN_eV": -0.2}], "in_r²SCAN": {"bader_charge_without_and_with_the_hole_e": [0.37, -0.18], "correction_for_the_hole's_images_already_included_eV": 0.0}}, {"line": "O 1s", "atom": "O7", "which_is": "surface O bonded to 2 W, and to Mo of the species", "atoms_like_it_with_itself": 1, "bond_lengths_ang": {"W": [2.07, 2.12], "species Mo": [1.92]}, "height_over_the_clean_face's_outermost_heavy_atom_ang": 0.4, "binding_energy_eV": {"r²SCAN": 530.92, "RPBE": 530.98, "PBEsol": 531.22}, "in_r²SCAN": {"bader_charge_without_and_with_the_hole_e": [-1.12, -0.77], "correction_for_the_hole's_images_already_included_eV": 0.0}}, {"line": "W 4f7/2", "atom": "W8", "which_is": "surface W bonded to O and 10 W, and to F of the species", "atoms_like_it_with_itself": 3, "bond_lengths_ang": {"O": [2.04], "W": "2.62 to 3.16", "species F": [2.11]}, "height_over_the_clean_face's_outermost_heavy_atom_ang": -1.2, "binding_energy_eV": {"r²SCAN": 31.75, "RPBE": 31.73, "PBEsol": 31.73}, "shifts": [{"from": "the substrate's own line", "eV": {"r²SCAN": 0.36, "RPBE": 0.34, "PBEsol": 0.34}, "initial-state_part_in_r²SCAN_eV": 0.5, "final-state_part_in_r²SCAN_eV": -0.14}], "in_r²SCAN": {"bader_charge_without_and_with_the_hole_e": [0.65, 0.11], "range_of_the_like_atoms'_initial-state_shifts_from_this_one_eV": [-0.09, 0.06], "correction_for_the_hole's_images_already_included_eV": 0.0}}, {"line": "W 4f7/2", "atom": "W9", "which_is": "surface W bonded to 2 O and 10 W, and to F of the species", "atoms_like_it_with_itself": 1, "bond_lengths_ang": {"O": [2.01, 2.12], "W": "2.69 to 3.29", "species F": [2.36]}, "height_over_the_clean_face's_outermost_heavy_atom_ang": -1.2, "binding_energy_eV": {"r²SCAN": 31.83, "RPBE": 31.8, "PBEsol": 31.79}, "shifts": [{"from": "the substrate's own line", "eV": {"r²SCAN": 0.44, "RPBE": 0.4, "PBEsol": 0.4}, "initial-state_part_in_r²SCAN_eV": 0.6, "final-state_part_in_r²SCAN_eV": -0.16}], "in_r²SCAN": {"bader_charge_without_and_with_the_hole_e": [0.71, 0.18], "correction_for_the_hole's_images_already_included_eV": 0.0}}], "agreement_of_the_functionals": {"shifts_whose_sign_they_agree_on": 7, "shifts_whose_sign_they_disagree_on": 0, "other_shifts_within_0.1_eV_of_zero_in_one_or_more": 1, "their_mean_span": "0.21 eV, or 7% of the shifts' mean size"}, "clean_face's_top_atoms'_binding_energies_in_r²SCAN_eV": ["O bonded to 3 W, 0.0 Å deep: 530.49", "W bonded to 2 O and 10 W, 1.1 Å deep: 31.77", "W bonded to O and 10 W, 1.2 Å deep: 31.50", "W bonded to 14 W, 3.4 Å deep: 31.40"], "structure": {"about": "In Å, with z along the outward normal. The atoms with lines are numbered, and the rest of the species and the slab's nearest atoms follow.", "cell_ang": [[10.951, 0.0, 0.0], [-3.65, 10.325, 0.0], [0.0, 0.0, 22.0]], "atoms": ["Mo1 0.00 0.00 0.00", "F2 2.63 2.50 -1.70", "F3 -1.57 0.85 -0.99", "F4 1.30 -1.02 0.84", "F5 0.48 1.63 0.64", "W6 -0.92 -1.13 -3.23", "O7 1.09 0.06 -1.59", "W8 3.77 1.52 -3.18", "W9 1.08 1.49 -3.15", "F -0.78 -1.48 -1.15", "F -1.22 -0.67 1.21", "O -0.20 2.55 -2.00", "O 5.21 2.36 -2.00", "W 1.98 -1.07 -3.08", "W -1.72 1.48 -3.05", "W 2.78 4.22 -3.17", "W -3.50 -1.17 -3.16", "W -1.68 -2.39 -5.40", "W 4.59 -0.97 -3.18", "W 4.72 2.78 -5.34", "W 0.16 0.20 -5.33", "W 0.08 -3.65 -3.18", "O 1.45 -2.77 -1.98", "W 2.88 0.20 -5.38", "W 1.98 2.80 -5.37", "W 0.15 4.10 -3.18", "W 6.59 1.44 -3.15", "O 4.28 4.96 -1.98", "W -2.58 0.21 -5.39", "W -2.57 -3.75 -3.15", "W -0.75 2.78 -5.34", "O -4.87 -0.23 -2.00", "W 5.67 4.02 -3.14", "W 1.06 -2.38 -5.34", "W 5.63 0.20 -5.35"]}, "run_times": ["the ground state of a slab in VASP, in PBEsol and then RPBE and then r²SCAN (79 atoms): 8,123 s on 16 vCPUs (Intel Xeon).", "a core hole of a slab in VASP, in PBEsol and then RPBE and then r²SCAN, 9 runs (79 atoms): 7,742 to 13,366 s each on 16 vCPUs (AMD EPYC)."]}